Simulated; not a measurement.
{"formula": "C13H14CuN2O6", "space_group": "P-1", "property": "band gap", "method": {"name": "HSE06, without phonons or spin–orbit coupling", "program": "dft", "known_error": "In our tests on nine magnetic oxides of copper, HSE06's gap was always wider than the measured one, by 1.4 eV on average."}, "notes": ["Coordinates of k are in the reciprocal axes of the conventional cell.", "The remaining notes are on the crystal's structure and ground state.", "r²SCAN binds monovalent Cu in oxides too weakly against divalent Cu and the metal, by about 0.1 eV for each Cu atom in our test against measurement. So it makes Cu₂O unstable against CuO and Cu, though the real one is stable.", "r²SCAN+rVV10 can choose the wrong magnetic order, or give one to a crystal that really has none."], "values": {"band_gap_eV": 2.39, "gap_type": "direct", "valence_top_at": "zone-boundary point k = (0.5, 0.5, 0.5)", "conduction_bottom_at": "zone-boundary point k = (0.5, 0.5, 0.5)", "least_direct_gap_eV": 2.39, "sizes_of_the_largest_moments_within_atomic_spheres_μB": {"Cu": 0.71}}, "structure": {"cell": {"a": 9.211, "b": 8.998, "c": 10.314, "alpha": 59.62, "beta": 66.01, "gamma": 73.11}, "sites": [["N", "2i", 0.1367, 0.2595, 0.0714], ["N", "2i", 0.2771, 0.291, 0.0365], ["H", "2i", 0.0657, 0.9736, 0.8225], ["H", "2i", 0.0715, 0.799, 1.0064], ["H", "2i", 0.1026, 0.4713, 0.6038], ["H", "2i", 0.1014, 0.0496, 0.4935], ["H", "2i", 0.2264, 0.6036, 0.5901], ["H", "2i", 0.1955, 0.4007, 0.7503], ["H", "2i", 0.1992, 0.7199, 0.2417], ["H", "2i", 0.2546, 0.8699, 0.8558], ["H", "2i", 0.2298, 0.2851, 0.4701], ["H", "2i", 0.274, 0.0982, 0.9004], ["H", "2i", 0.3714, 0.1116, 0.5453], ["H", "2i", 0.3979, 0.3289, 0.4841], ["H", "2i", 0.4479, 0.7115, 0.7257], ["H", "2i", 0.4819, 0.9923, 0.2804], ["Cu", "2i", 0.3491, 0.4072, 0.1067], ["C", "2i", 0.0073, 0.3171, 0.1658], ["C", "2i", 0.0105, 0.4175, 0.2376], ["C", "2i", 0.1334, 0.8508, 0.8791], ["C", "2i", 0.1377, 0.5123, 0.6689], ["C", "2i", 0.1423, 0.7264, 0.8183], ["C", "2i", 0.1829, 0.9164, 0.3746], ["C", "2i", 0.314, 0.7584, 0.2118], ["C", "2i", 0.3283, 0.8582, 0.2734], ["C", "2i", 0.3562, 0.2468, 0.4592], ["C", "2i", 0.3891, 0.139, 0.866], ["C", "2i", 0.4023, 0.2369, 0.9301], ["C", "2i", 0.4482, 0.7122, 0.1067], ["C", "2i", 0.4762, 0.9099, 0.2346], ["O", "2i", 0.049, 0.88, 0.406], ["O", "2i", 0.1384, 0.457, 0.2246], ["O", "2i", 0.2065, 0.0098, 0.4276], ["O", "2i", 0.274, 0.6629, 0.7576], ["O", "2i", 0.4413, 0.629, 0.0346], ["O", "2i", 0.4416, 0.266, 0.3022]], "relaxed_in": "r²SCAN+rVV10", "starting_structure": "a measured one from the Crystallography Open Database"}, "ground_state": {"method": "r²SCAN+rVV10", "program": "dft", "energy_above_hull_meV_per_atom": 247, "band_gap_eV": 1.51, "magnetic_order": "antiferromagnetic"}, "notes_on_the_results": {"notes": ["The remaining notes are on the crystal's structure and ground state.", "Its volume ends 6% smaller than in the measured structure from which it began. The calculation leaves out thermal and zero-point expansion."]}, "run_times": {"this_property": ["HSE06 single point with band energies (72 atoms, 18 k-points, bands at 6 k-points, spin-polarised): 4.8 min on 32 vCPUs (Intel Xeon)."]}}